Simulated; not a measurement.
{"formula": "W3Se2S4", "space_group": "P-6m2", "property": "phonon spectrum", "method": {"name": "harmonic phonons by finite displacements in r²SCAN+rVV10", "program": "Our DFT code for the forces and phonopy 4.13 for the interpolation, with our own scripts for the force constants and sums", "known_error": "In our tests of r²SCAN, 11 of 136 crystals with a measured structure had an imaginary mode, and in 7 crystals whose lowest mode was at 20i to 73i cm⁻¹, VASP's lay within 9 cm⁻¹ of it."}, "notes": ["The force constants are from frozen waves at 8 distinct wavevectors, on a superlattice that is at least 11 Å across.", "The LO–TO splitting is from Born charges and ε∞ found by perturbation theory in our DFT code with r²SCAN.", "The zone's boundary is listed only where a wave doubles the cell.", "The dispersion's lines are in the reciprocal axes of the conventional cell, and run from Γ up to the wave that doubles the primitive cell. A point with * is interpolated, which is least sure for the lowest branches, and can make a real mode imaginary. At ζ = 0 the longitudinal modes have their shift for that direction.", "A negative frequency is an imaginary one.", "The values leave out spin–orbit coupling.", "The remaining notes are on the crystal's structure and ground state.", "With spin–orbit coupling a gap in r²SCAN+rVV10 is usually too narrow, so it needn't be nearer the real one than the gap without."], "caution": "Some of these results are doubtful; see the notes after them.", "structure": {"cell": {"a": 3.21, "c": 19.665}, "sites": [["W", "1a", 0, 0, 0], ["W", "2h", "1/3", "2/3", 0.3271], ["Se", "2h", "1/3", "2/3", 0.0864], ["S", "2g", 0, 0, 0.2483], ["S", "2g", 0, 0, 0.4058]], "relaxed_in": "r²SCAN+rVV10", "starting_structure": "a calculated one from the Alexandria database"}, "values": {"has_imaginary_modes": true, "most_imaginary_frequency_cm-1": -9, "most_imaginary_at": "A", "highest_frequency_cm-1": 434, "optical_frequencies_at_gamma_cm-1": [5, 5, 20, 20, 33, 34, 178, 178, 253, 253, 255, 292, 292, 292, 292, 317, 350, 350, 350, 350, 420, 422, 432, 434], "frequencies_at_zone_boundary_cm-1": {"A": [-9, -9, 13, 13, 17, 19, 19, 22, 39, 178, 178, 253, 253, 255, 292, 292, 292, 292, 317, 350, 350, 350, 350, 420, 422, 433, 434], "L": [107, 128, 129, 133, 134, 141, 143, 172, 173, 200, 223, 244, 250, 271, 273, 317, 318, 335, 335, 338, 342, 365, 366, 367, 368, 404, 406], "M": [107, 128, 129, 133, 134, 141, 142, 172, 173, 200, 223, 244, 250, 271, 273, 317, 318, 335, 335, 338, 342, 365, 366, 367, 368, 404, 406]}, "dispersion_cm-1": {"(ζ, 0, 0)": {"ζ = 0": [0, 0, 0, 5, 5, 20, 20, 33, 34, 178, 178, 253, 254, 255, 292, 292, 293, 293, 317, 349, 349, 350, 350, 420, 422, 432, 434], "ζ = 1/4*": [72, 78, 82, 87, 97, 98, 121, 137, 138, 190, 218, 230, 253, 273, 289, 305, 306, 331, 332, 343, 343, 351, 352, 389, 391, 411, 414], "ζ = 1/2": [107, 128, 129, 133, 134, 141, 142, 172, 173, 200, 223, 244, 250, 271, 273, 317, 318, 335, 335, 338, 342, 365, 366, 367, 368, 404, 406]}, "(ζ, ζ, 0)": {"ζ = 0": [0, 0, 0, 5, 5, 20, 20, 33, 34, 178, 178, 253, 254, 255, 292, 292, 293, 293, 317, 349, 349, 350, 350, 420, 422, 432, 434], "ζ = 1/3": [106, 138, 140, 141, 148, 149, 155, 180, 181, 214, 226, 229, 263, 263, 267, 327, 332, 347, 348, 348, 348, 353, 353, 355, 355, 391, 395], "ζ = 1/2": [107, 128, 129, 133, 134, 141, 142, 172, 173, 200, 223, 244, 250, 271, 273, 317, 318, 335, 335, 338, 342, 365, 366, 367, 368, 404, 406]}, "(0, 0, ζ)": {"ζ = 0": [0, 0, 0, 5, 5, 20, 20, 33, 34, 178, 178, 253, 253, 255, 292, 292, 293, 293, 317, 349, 349, 350, 350, 420, 422, 433, 434], "ζ = 1/4*": [-8, -8, 10, 10, 10, 19, 19, 28, 38, 178, 178, 253, 253, 255, 292, 292, 293, 293, 317, 349, 349, 350, 350, 420, 422, 433, 434], "ζ = 1/2": [-9, -9, 13, 13, 17, 19, 19, 22, 39, 178, 178, 253, 253, 255, 292, 292, 292, 292, 317, 350, 350, 350, 350, 420, 422, 433, 434]}}, "density_of_states": {"bin_width_cm-1": 25, "percent_of_modes": [0, 2, 2, 4, 8, 12, 5, 3, 4, 5, 10, 2, 6, 17, 11, 3, 7, 0], "percent_imaginary": "<0.1"}, "mean_frequency_cm-1": null, "zero_point_energy_meV_per_atom": null, "vibrational_entropy_J_per_K_mol_atoms": null, "isochoric_heat_capacity_J_per_K_mol_atoms": null}, "ground_state": {"method": "r²SCAN+rVV10", "program": "our DFT code", "energy_above_hull_meV_per_atom": 20, "magnetic_order": "none"}, "notes_on_the_results": {"notes": ["There are imaginary modes at 1 of the 8 wavevectors that were calculated. The lowest calculated mode is 9i cm⁻¹ at A. It has 69% of its kinetic energy on W, 19% on S and 12% on Se, and moves the atoms mostly perpendicular to c. So the crystal would probably distort at 0 K, unless zero-point motion prevents it. Heat can make such a structure stable, which harmonic phonons can't show.", "The optical frequencies at Γ are without the shift of the longitudinal modes, which takes none above the highest.", "The sums over the modes don't count as values, since they need every mode to be real. With every imaginary mode taken as a real one of the same size, the sums over the zone give a mean frequency of 251 cm⁻¹, a zero-point energy of 46.8 meV per atom, and at 298 K an entropy of 25.1 and a heat capacity of 21.7 J/(K·mol of atoms).", "The remaining notes are on the crystal's structure and ground state.", "At its size, the gap in r²SCAN+rVV10 is typically 20 to 40% too narrow, by our tests, and can be under half the real one."]}, "run_times": {"this_property": ["Our DFT code, r²SCAN+rVV10 single point (9 atoms, 216 k-points): 38 s on 4 vCPUs (Intel Xeon).", "Our DFT code, r²SCAN+rVV10 single point, 56 runs: from 22 s (9 atoms, 216 k-points) to 3.6 min (54 atoms, 36 k-points) on 16 vCPUs (Intel Xeon), summing to 62 min.", "Our DFT code, r²SCAN DFPT permittivity and Born charges with their ground state (9 atoms, 200 k-points, further k-points of its own for the field's response): 40 s on 16 vCPUs (Intel Xeon).", "phonopy, phonon spectrum and thermal properties from given force constants (9 atoms): 2 s on 4 vCPUs (AMD EPYC).", "phonopy, phonon density of states from given force constants (9 atoms): 2 s on 4 vCPUs (AMD EPYC).", "phonopy, phonon dispersion from given force constants (9 atoms): 1 s on 4 vCPUs (AMD EPYC).", "Together these used 17 vCPU-hours."]}}